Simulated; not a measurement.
{"formula": "Cu2Au2Bi", "space_group": "P4/mbm", "property": "Mössbauer parameters", "of": {"nucleus": "197Au"}, "method": {"name": "r²SCAN", "program": "dft", "known_error": "Those of linear gold(I) were 11 to 38% too small, and those of square-planar gold(III) up to 1.9 mm/s off, most of all where the measured one is near zero."}, "notes": ["Spin–orbit coupling is left out, which can move the gradients at and beside Au and Bi. In our tests it moved some heavy elements' by next to nothing, and Bi's in Bi₂Se₃ by over half."], "structure": {"cell": {"a": 7.453, "c": 3.136}, "sites": [["Cu", "4g", 0.1247, 0.6247, 0], ["Au", "4h", 0.336, 0.836, 0.5], ["Bi", "2a", 0, 0, 0]], "relaxed_in": "r²SCAN", "starting_structure": "a calculated one from the Alexandria database"}, "values": {"sites": {"Au": {"isomer_shift_mm_per_s": null, "quadrupole_splitting_mm_per_s": 1.43, "Vzz_1e21_V_per_m2": 13.5, "asymmetry": 0.01, "Vzz_axis": "at right angles to c"}}}, "ground_state": {"method": "r²SCAN", "program": "dft", "energy_above_hull_meV_per_atom": 126, "magnetic_order": "none"}, "notes_on_the_results": {"notes": ["The parameters are for atoms at rest. Velocities are for the γ ray of 77.3 keV. The splitting has the sign of eQVzz, for the ground level's tabulated quadrupole moment Q of +547 mb (Stone, IAEA, INDC(NDS)-0833, 2021).", "At Au the isomer shift comes out as +2.08 mm/s.", "By Löwdin's projections in the DFT code, Au's d orbitals hold 9.75 electrons, and dxy + dx²−y² − (dxz + dyz)/2 − dz² is 0.00, with z along the axis of Vzz. These counts move charge from anions to cations, so they compare only between sites with like neighbours, and to about 0.03 electron. A positive imbalance makes Vzz more positive, but uneven p orbitals, which aren't counted, often outweigh it.", "The isomer shift is against a source in Pt, from the density at the nucleus by a straight line that is fitted to the measured shifts of 12 sites. It misses those by nearly a fifth of their range, so the shift isn't given as a value."]}, "run_times": {"this_property": ["r²SCAN single point with electric field gradients (10 atoms, 2,268 k-points): 85 s on 4 vCPUs (Intel Xeon).", "r²SCAN single point with electric field gradients on a coarser k-mesh as a check (10 atoms, 1,078 k-points): 1.7 min on 4 vCPUs (Intel Xeon).", "r²SCAN single point (10 atoms, 500 k-points): 35 s on 4 vCPUs (Intel Xeon).", "Together these used 15 vCPU-minutes."]}}